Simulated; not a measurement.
{"formula": "SrMo2Si2C", "space_group": "P4/mmm", "property": "plasma frequency and Fermi velocity", "method": {"name": "r²SCAN", "program": "The DFT code and BoltzTraP2 26.3.1", "known_error": "In our tests on 28 metals, its plasma frequencies missed the measured ones by 13% in the median and were mostly too high, most of all in the magnets Fe and FeSn, at 1.7 and 2.6 times the measured."}, "notes": ["BoltzTraP2 interpolated the bands from 189 irreducible k-points. The sums over the Fermi surface are at 300 K, without spin–orbit coupling. The plasma frequency is Drude's, unscreened. All electrons are taken to have one mean free path λ, which isn't calculated. Correlations that make electrons heavier are left out."], "values": {"plasma_frequency_eV": 3.55, "rms_fermi_velocity_1e5_m_per_s": 4.48, "resistivity_times_mean_free_path_1e-16_ohm_m2": 18.1, "lowest_plasma_frequency_eV": 2.41, "highest_plasma_frequency_eV": 4.01, "resistivity_times_mean_free_path_along_best_axis_1e-16_ohm_m2": 13.9, "resistivity_times_mean_free_path_along_worst_axis_1e-16_ohm_m2": 45.1}, "structure": {"cell": {"a": 4.213, "c": 5.594}, "sites": [["Sr", "1a", 0, 0, 0], ["Mo", "2e", 0, 0.5, 0.5], ["Si", "2h", 0.5, 0.5, 0.2258], ["C", "1b", 0, 0, 0.5]], "relaxed_in": "r²SCAN", "starting_structure": "a calculated one from the Alexandria database"}, "ground_state": {"method": "r²SCAN", "program": "dft", "energy_above_hull_meV_per_atom": 71, "magnetic_order": "none"}, "notes_on_the_results": {"notes": ["The plasma frequency is 4.01 eV in the ab plane and 2.41 along c, with a root mean square of 3.55. On their own k-mesh, these sums have 0.40 states per eV and atom at the Fermi level.", "The resistivity times λ is 13.9 × 10⁻¹⁶ Ω m² in the ab plane and 45.1 along c, with a harmonic mean of 18.1."]}, "run_times": {"this_property": ["r²SCAN single point with band energies, 3 runs (6 atoms, 490 k-points): from 11 s (bands at 320 k-points) to 25 s (bands at 189 k-points) on 4 vCPUs, summing to 57 s.", "BoltzTraP2, band interpolation and Boltzmann transport, 2 runs (6 atoms): 4 s (5 bands, 84 irreducible k-points) and 5 s (6 bands, 189 irreducible k-points) on 4 vCPUs (Intel Xeon).", "Together these used 4.4 vCPU-minutes."]}}